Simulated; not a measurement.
{"formula": "InN", "space_group": "P6_3mc", "property": "core-level shift in X-ray photoemission", "of": {"line": "N 1s", "reference": "TiN, in space group 225"}, "method": {"name": "r²SCAN without spin–orbit coupling, with a core electron taken out of one atom in a supercell of 72 atoms, and the valence electrons relaxed (ΔSCF). Our own script subtracts the reference crystal's result", "program": "VASP 6.6.1", "known_error": "In our tests on 31 lines of mostly covalent crystals with a gap and no oxygen or halogen, it missed the measured shifts by 0.3 eV on average, usually too high, and by about 0.9 in diamond, AlN and ZnS, while in ionic oxides most shifts were about 1 eV too high."}, "notes": ["Counted from the valence band's top, as the known error's measurements of such crystals are too, a shift tells as much of that top as of the atom's charge. Counted from the Fermi level, as most spectra are, the line would lie higher by up to that top's real distance from the conduction band. The top is r²SCAN's, whose error differs between kinds of state, so a small shift between two crystals with unlike tops may be the functional's.", "A positive shift is a higher binding energy than the reference's. The initial-state part is from the level's depth in the ground state, and the screening part is positive where the hole is screened less well than in the reference. Satellites, vibrations and surfaces are left out.", "The level's depth is from the crystal's own cell, and the screening part from two runs of the supercell with the same settings, with the hole and without. There the hole's atom is a species of its own, and the others may have softer PAW files.", "The reference was calculated at its measured structure."], "caution": "Some of these results are doubtful; see the notes after them.", "values": {"binding_energy_from_the_valence_band_top_eV": 395.02, "binding_energy_shift_eV": -2.15, "initial_state_part_eV": -2.11, "screening_part_eV": -0.04, "counted_from": "the valence band's top", "reference_counted_from": "the Fermi level"}, "structure": {"cell": {"a": 3.548, "c": 5.722}, "sites": [["In", "2b", "1/3", "2/3", 0], ["N", "2b", "1/3", "2/3", 0.3794]], "relaxed_in": "r²SCAN", "starting_structure": "a measured one from the Crystallography Open Database"}, "ground_state": {"method": "r²SCAN", "program": "our DFT code", "energy_above_hull_meV_per_atom": 0, "magnetic_order": "none"}, "notes_on_the_results": {"notes": ["The permittivity couldn't be calculated, so the supercell is left charged, with no correction for that. The energies may be too low by 0.1 to 0.3 eV.", "The remaining notes are on the crystal's structure and ground state.", "In r²SCAN, a gap as narrow as this crystal's is often half the real one, or less."]}, "run_times": {"this_property": ["VASP, r²SCAN ground state with its core levels, 2 runs: 46 s (2 atoms, 22×22×22 k-mesh) and 50 s (4 atoms, 4,332 k-points) on 16 vCPUs (AMD EPYC).", "VASP, r²SCAN ΔSCF core-level binding energy from a ground state and a core-hole run, 2 runs: 2.7 min (72 atoms, 2×2×2 k-mesh) and 6.1 min (54 atoms, 4×4×4 k-mesh) on 16 vCPUs (AMD EPYC).", "Together these used 2.8 vCPU-hours.", "Its runs, timed or not, include those on its reference."]}}